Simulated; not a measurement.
{"formula": "CuNiS2", "space_group": "Cmc2_1", "property": "surface energy and work function", "of": {"face": "(0 1 0)", "termination": "S, with Ni at 0.54 Å beneath it as cut"}, "method": {"name": "r²SCAN on a slab", "program": "dft", "known_error": "In our r²SCAN tests, work functions were 0.2 eV too low on average and up to 0.7 (37 faces of 16 crystals), and five elements' mean surface energies within 21% of measurement; compounds' are untested."}, "notes": ["The surface stress is rough: in our test on one face of a metal, it went from 0.8 to 1.9 N/m with the mesh and the thickness.", "The moments are sizes, for each element's outermost atoms, however deep those lie. Each is within a sphere whose radius is about 0.4 of its atom's shortest bond, so a change in that bond at the face changes the value by that alone.", "The cut breaks 10.4 Ni–S (2.31 Å) bonds per nm², for the two new faces together.", "The slab is bare and stoichiometric. A learned potential (PET-OMat) chose its cut and starting positions, from which r²SCAN relaxed it. A reconstruction may have been missed, and no other thickness was tried."], "caution": "Some of these results are doubtful; see the notes after them.", "structure": {"cell": {"a": 3.335, "b": 13.653, "c": 5.743}, "sites": [["Cu", "4a", 0, 0.0724, 0], ["Ni", "4a", 0, 0.3342, 0.0535], ["S", "4a", 0, 0.0813, 0.3833], ["S", "4a", 0, 0.2055, 0.7923]], "relaxed_in": "r²SCAN", "starting_structure": "a calculated one from the Alexandria database", "slab": {"atoms": 32, "thickness_A": 13.7, "surface_cell": {"a": 5.74, "b": 6.67, "gamma": 90.0}}}, "values": {"surface_energy_J_per_m2": 0.44, "work_function_eV": 6.06, "tensile_surface_stress_averaged_over_directions_N_per_m": 0.6, "outer_atoms_move_out_from_slab_middle_A": {"S": -0.06}, "moment_within_spheres_of_topmost_atoms_μB": {"Ni": 0.0}, "their_moment_within_spheres_in_the_crystal_μB": {"Ni": 0.46}}, "ground_state": {"method": "r²SCAN", "program": "dft", "energy_above_hull_meV_per_atom": 20, "magnetic_order": "antiferromagnetic"}, "notes_on_the_results": {"notes": ["The slab loses the crystal's weak moments, of up to 0.46 μB, so its energy is counted from the crystal without them. A run can lose moments even where they would lower its energy, so a slab with moments may be lower.", "The remaining notes are on the crystal's structure and ground state.", "DFT often gives a metal weak moments that the real one lacks, so this one's may not be real.", "The ground state's bands, in r²SCAN, touch or overlap only slightly, and that functional can close a real gap."]}, "run_times": {"this_property": ["The learned potential PET-OMat, first guess at the structure, which DFT may not use (16 atoms): 12 s on 4 vCPUs (AMD EPYC).", "The learned potential PET-OMat, screening and relaxations of candidate slabs, 4 runs: from 1.8 min (at most 114 atoms, 1 face) to 5.4 min (at most 96 atoms, 13 faces) on 16 vCPUs (AMD EPYC), summing to 12 min.", "r²SCAN relaxation in a fixed cell, 5 runs (spin-polarised, cell with vacuum): from 3.3 min (32 atoms, 42 k-points, 10 steps) to 20 min (64 atoms, 18 k-points, 6 steps) on 16 vCPUs (Intel Xeon), summing to 51 min.", "r²SCAN single point, 8 runs: from 29 s (32 atoms, 90 k-points, cell with vacuum) to 9.5 min (64 atoms, 36 k-points, spin-polarised, cell with vacuum) on 16 vCPUs, summing to 23 min.", "r²SCAN single point (96 atoms, 30 k-points, spin-polarised, cell with vacuum): 15 min on 32 vCPUs (Intel Xeon).", "Together these used 31 vCPU-hours.", "These runs were for 4 cuts of its faces together."]}}